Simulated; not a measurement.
{"formula": "RbIn5S8", "space_group": "C2/m", "property": "dielectric response", "method": {"name": "r²SCAN perturbation theory, at 0 K", "program": "dft", "known_error": "In our tests against measurements, in r²SCAN, electronic permittivities of main-group and closed-shell compounds were typically 4% too high (65 crystals), and static ones from 20 to 40 were 16% off (20, mostly measured at room temperature)."}, "notes": ["The indices and the reflectance, at normal incidence, hold well below the gap and above the vibrations, and the polarisability is by Clausius and Mossotti's relation. A single permittivity is a mean over directions, and the single index and the reflectance follow from the mean electronic permittivity. The principal indices are listed lowest first, and the birefringence is their spread.", "Tensors have x along a and y in the plane of a and b, and a Born tensor is that of the atom at its site's listed position, with a row for each direction of the field. An element's sites are numbered in the structure's order.", "The listed frequencies are harmonic, at Γ and transverse, with each degenerate set given once. Stability away from Γ wasn't calculated.", "The remaining notes are on the crystal's structure and ground state.", "The gap in r²SCAN is typically 20 to 30% too narrow, by our tests."], "values": {"static_permittivity": 22.7, "electronic_permittivity": 6.18, "ionic_permittivity": 16.5, "refractive_index": 2.49, "principal_refractive_indices": [2.436, 2.483, 2.536], "birefringence": 0.1, "reflectance_below_the_gap": 0.182, "electronic_polarisability_Å3_per_formula_unit": 51.1, "static_permittivity_tensor": [[22.8, 0, -1.8], [0, 28.8, 0], [-1.8, 0, 16.5]], "electronic_permittivity_tensor": [[6.16, 0, -0.03], [0, 6.43, 0], [-0.03, 0, 5.94]], "born_charges_e": [{"site": "Rb", "mean": 1.47, "tensor": [[1.58, 0, 0.07], [0, 1.13, 0], [0.03, 0, 1.69]]}, {"site": "In1", "mean": 3.55, "tensor": [[4.58, 0, 0.16], [0, 4.02, 0], [0.11, 0, 2.05]]}, {"site": "In2", "mean": 3.05, "tensor": [[3.36, 0, -0.02], [0, 3.62, 0], [-0.26, 0, 2.18]]}, {"site": "In3", "mean": 3.63, "tensor": [[2.5, 0, 0.26], [0, 4.04, 0], [0.5, 0, 4.36]]}, {"site": "S1", "mean": -2.35, "tensor": [[-2.9, 0, -0.78], [0, -2.29, 0], [-0.57, 0, -1.87]]}, {"site": "S2", "mean": -2.52, "tensor": [[-2.27, 0, 0.5], [0, -2.85, 0], [0.48, 0, -2.45]]}, {"site": "S3", "mean": -2.16, "tensor": [[-1.56, 0, -0.07], [0, -2.44, 0], [-0.25, 0, -2.48]]}, {"site": "S4", "mean": -2.17, "tensor": [[-2.21, 0, -0.01], [0, -2.67, 0], [0.03, 0, -1.62]]}], "infrared_active_frequencies_cm-1": [23, 28, 50, 56, 72, 78, 88, 101, 118, 136, 157, 193, 219, 222, 225, 253, 264, 274, 289, 291, 346], "permittivity_that_each_adds": [4.0, 3.01, 0.2, 0.03, 0.12, 0.64, 0.26, 0.2, 1.95, 1.61, 0.27, 1.25, 1.14, 1.01, 0.46, 0.06, 0.13, 0.03, 0.08, 0.01, 0.09], "other_optical_frequencies_cm-1": [42, 43, 73, 77, 130, 138, 179, 190, 199, 201, 228, 234, 256, 259, 288, 294, 312, 351], "highest_polar_longitudinal_frequency_cm-1": 359}, "structure": {"cell": {"a": 19.122, "b": 3.883, "c": 9.346, "beta": 103.11}, "sites": [["Rb", "2a", 0, 0, 0], ["In", "2d", 0, 0.5, 0.5], ["In", "4i", 0.1484, 0, 0.4224], ["In", "4i", 0.2111, 0, 0.8389], ["S", "4i", 0.0837, 0, 0.6313], ["S", "4i", 0.2634, 0, 0.3469], ["S", "4i", 0.3345, 0, 0.0209], ["S", "4i", 0.4264, 0, 0.705]], "relaxed_in": "r²SCAN", "starting_structure": "a calculated one from the Materials Project"}, "ground_state": {"method": "r²SCAN", "program": "dft", "energy_above_hull_meV_per_atom": 0, "magnetic_order": "none"}, "notes_on_the_results": {"notes": ["Of the 16.5 that the ions add to the mean permittivity, 4.00 comes from the vibration at 23 cm⁻¹ (kinetic energy 88% Rb), 3.01 from that at 28 cm⁻¹ (74% In and 22% S) and 1.95 from that at 118 cm⁻¹ (85% S and 15% In). The polar vibrations' mean frequency, weighted by what each adds and taken over inverse squares, is 37 cm⁻¹.", "The lowest optical vibration's kinetic energy is 88% Rb, and the highest one's 89% S and 11% In.", "The structure's symmetry forbids piezoelectricity."]}, "run_times": {"this_property": ["r²SCAN DFPT Γ-point phonons, permittivity and Born charges with their ground state (14 atoms, 60 k-points, further k-points of its own for the field's response): 54 s on 16 vCPUs (AMD EPYC).", "r²SCAN DFPT Γ-point phonons with their ground state (14 atoms, 192 k-points): 65 s on 16 vCPUs (AMD EPYC).", "Together these used 32 vCPU-minutes."]}}